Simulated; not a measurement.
{"formula": "Zr2SnC", "space_group": "P6_3/mmc", "property": "the elastic constants, and the bulk, shear and Young's moduli", "method": {"name": "small strains, starting from the crystal as relaxed in rVV10", "program": "VASP 6.6.1", "run_in": "rVV10", "as_run": ["VASP strained the relaxed crystal, in rVV10."], "in_general": "The cell is strained slightly along each independent direction, its atoms are relaxed, and the elastic constants are read from the stresses, in the ground state's own method and magnetic order. The moduli are Hill's means for a dense polycrystal at 0 K. They say how a perfect crystal gives at first, and nothing of when it yields or breaks. Our DFT code, VASP or ABINIT gives the forces and stresses, and our own scripts fit the constants to them. Outside our DFT code they also relax the atoms, and they correct VASP's stress for its cutoff."}, "notes": ["VASP strained the relaxed crystal, in rVV10."], "structure": {"cell": {"a": 3.405, "c": 14.736}, "sites": [["Zr", "4f", "1/3", "2/3", 0.5852], ["Sn", "2c", "1/3", "2/3", 0.25], ["C", "2a", 0, 0, 0]], "relaxed_in": "rVV10", "starting_structure": "a calculated one from the Materials Project"}, "values": {"bulk_modulus_in_GPa": 126, "shear_modulus_in_GPa": 79, "Young's_modulus_in_GPa": 195}, "notes_on_the_results": {"notes": ["Elastic constants in GPa (atoms relaxed under strains of about 2%, x along a and y in the plane of a and b): C₁₁ = 218, C₁₂ = 63.1, C₁₃ = 86.8, C₃₃ = 227, C₄₄ = 87.8.", "A polycrystal, by Hill's mean: bulk modulus 126 GPa, shear modulus 78.5 GPa, Young's modulus 195 GPa, Poisson's ratio 0.24."]}, "run_times": {"this_calculation": ["The learned potential PET-OMat, finite-difference Hessian to precondition DFT's relaxation, 4 runs (8 atoms): 9 to 10 s each on 4 vCPUs (AMD EPYC), summing to 38 s.", "VASP, rVV10 relaxation in a fixed cell for the elastic constants, 4 runs (8 atoms, 2,000 k-points): from 4.2 min (2 steps) to 29 min (3 steps) on 16 vCPUs (AMD EPYC), summing to 68 min.", "Together these used 18 vCPU-hours."]}}